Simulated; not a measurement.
{"layers_of": "CH", "formula": "CH", "series": "Only the coverage changes.", "face": "ScSi(010)", "about": "Part of a network of reactions for the thermal atomic layer deposition of ScSi on itself. The slab was cut from the crystal at rev-vdW-DF2's lattice (a = 3.975, b = 9.870, c = 3.658 Å), and is 7.6 Å thick, with its lowest 50% of atoms held and Sc and Si outermost. In rev-vdW-DF2 it had the lowest surface energy of 26 endings of 9 low-index faces that aren't polar, each in its smallest cell, at chemical potentials midway between those of the film's equilibria with its two neighbouring solids. In rev-vdW-DF2's tests of this slab with Cl, CO and an adatom, a finer k-mesh than the energies' moved an energy of adsorption by up to 0.01 eV (0.6%), a wider cell (where the site was the same) by 0.007 eV (0.3%), and more held layers by 0.02 eV (1.1%), where the percentages are of those energies' mean size. Its low work function can bring the program's warning of density in the vacuum, but 7.5 Å more vacuum moved the energies of HN(CH₃)₂, CH₃ and Br by at most 0.001 eV (0.1% of their binding).", "method": "Plane-wave PAW DFT in our DFT code. rev-vdW-DF2 made the structures and vibrations, from starts that learned potentials proposed, and r²SCAN+rVV10, optB88-vdW and RPBE are single points on those structures. optB88-vdW is close kin to rev-vdW-DF2, so their agreement shows little. RPBE has no dispersion, so it binds large fragments too weakly, to the slab and to each other. A star marks what is adsorbed. Energies are electronic, with no zero-point energy unless they say so. PET-MAD ran with D3 dispersion. The slab is Sc32Si32, with its lowest 32 atoms held, in a cell of 1.16 nm² by 22.5 Å, with a dipole correction. Its k-mesh is 2×2 shifted for structures and 3×3 for energies, which are extrapolated from a Gaussian smearing of 0.2 eV. Each energy had a search for lower electronic states. rev-vdW-DF2's also tested for a magnet, and the other methods have spin only where it found one. Each layer is the lowest that was found with every copy whole and touching the slab, and with no atom of the slab over about 1.8 Å from its site. It has to repeat with the cell, so an order that doesn't fit is missed. Copies may not come within bonding distance, of about 1.25 single bonds, except by metal, Si or B atoms, or as bare P. Nothing here tests a layer against breaking up, or against a compound of the film.", "known_errors": ["Against 9 binding energies of H, O and small molecules on Ru, Rh and Ir, derived from measurements, the mean absolute error was 0.33 eV (29% of the mean size) in rev-vdW-DF2, 0.49 (43%) in r²SCAN+rVV10, 0.33 (29%) in optB88-vdW and 0.29 (25%) in RPBE. In rev-vdW-DF2, all of them were too strong. RPBE's error is mostly that of NH₃ and two alkanes, which it binds too weakly or not at all. In rev-vdW-DF2, 7 differences between them of over 0.2 eV (0.61 on average) were 25% off, and 100% had the right sign. So rev-vdW-DF2 missed our pass mark (0.2 eV and 25%, with differences under 50% off and 85% right in sign). Trends between faces are barely tested. No measured case had a halogen, a precursor or a large ligand, or was on Mo or a compound.", "Against the 7 densest layers seen in vacuum on Ru and Rh, the mean absolute error was 0.10 of a layer (17% of the mean size) in rev-vdW-DF2, 0.14 (23%) in r²SCAN+rVV10, 0.10 (17%) in optB88-vdW and 0.08 (14%) in RPBE. Ours end where one more molecule binds by under 30 kT, partly at assumed temperatures, and Cl's and Br's were 56% and 31% too dense in rev-vdW-DF2, though slow sticking may limit the measured ones. Against 2 measured falls of binding with coverage on Ru, the mean absolute error was 0.18 eV (41% of the mean size) in rev-vdW-DF2, 0.15 (34%) in r²SCAN+rVV10, 0.18 (40%) in optB88-vdW and 0.07 (16%) in RPBE. So rev-vdW-DF2 met our pass mark (20% in the layers, and 0.2 eV and 50% in the falls). No measured case was of a large ligand, or on Mo or a compound.", "For 42 random fragments and faces, a search twice as long from another seed differed by 0.010 eV a copy on average over 216 counts (4% of their mean change with coverage), and 0.24 at worst, where no atom of the slab had moved by over 0.8 Å. Where one had, it was 0.037 eV a copy on average over 69 counts (11% of their mean change with coverage), and 0.23 at worst.", "In 54 random cases with no spin in the narrower cells, VASP's r²SCAN+rVV10 gave the changes in a copy's mean energy with coverage within 0.011 eV of this program's on average (2.4% of their mean size), and 0.05 eV at worst."], "search": "At each count the learned potential PET-MAD began 80 to 128 relaxations, of ordered and random arrangements and of changes to the lowest. Another learned potential also ranked the lowest, with short anneals. DFT relaxed up to 4 of each count, and a lower one may exist.", "reaction": "CH4(g) → CH* + 1.5 H2(g)", "how_to_read": "A further copy's energy is the mean for those added since the row before. Structures have z from the clean slab's highest atom. Distances between copies leave out H. Only the last listed copy vibrates, with everything else still, and it needn't be a typical one.", "clean_face_in_rev-vdW-DF2": {"sides_Å": [[10.8, 0.0], [-0.9, 10.77]], "repeats_of_its_smallest_cell": 8, "work_function_eV": 2.93, "highest_atoms_Å": "Si 6.81 7.40 -2.08; Si 1.41 7.40 -2.08; Si 4.34 4.71 -2.08; Si 7.26 2.02 -2.08; Si 9.74 4.71 -2.08; Si 1.86 2.02 -2.08; Si 3.89 10.10 -2.08; Si 9.29 10.10 -2.08; Si 5.58 6.06 -0.42; Si 0.17 6.06 -0.42; Si 3.10 3.37 -0.42; Si 6.02 0.67 -0.42; Si 8.50 3.37 -0.42; Si 0.62 0.67 -0.42; Si 2.65 8.75 -0.42; Si 8.05 8.75 -0.42; Sc 8.28 6.06 0.00; Sc 2.87 6.06 0.00; Sc 5.80 3.37 0.00; Sc 8.72 0.67 0.00; Sc 0.40 3.37 0.00; Sc 3.32 0.67 0.00; Sc 5.35 8.75 0.00; Sc -0.05 8.75 0.00"}, "layers": [{"copies": 1, "per_nm²": 0.9, "each_further_copy_eV": {"rev-vdW-DF2": 1.34, "r²SCAN+rVV10": 1.43, "optB88-vdW": 1.29, "RPBE": 1.67, "range": "0.38 eV, 27% of their mean size (0.14 eV without RPBE)", "signs": "agree"}, "in_rev-vdW-DF2": {"copies_by_their_bonds": {"C to 2 Sc and 1 Si": 1}, "bonds_to_the_slab_Å": {"C–Sc": "2.31", "C–Si": "1.85"}, "mean_bader_charge_e": -1.71, "work_function_eV": 3.07, "largest_move_of_a_slab_atom_Å": 0.29, "the_last_copy's_wavenumbers_cm-1": "263 279 473 597 675 2891", "structure_Å": "C 5.14 6.46 1.03; H 5.60 6.03 1.94"}}, {"copies": 4, "per_nm²": 3.4, "each_further_copy_eV": {"rev-vdW-DF2": 1.39, "r²SCAN+rVV10": 1.49, "optB88-vdW": 1.34, "RPBE": 1.75, "range": "0.41 eV, 27% of their mean size (0.15 eV without RPBE)", "signs": "agree"}, "mean_of_all_copies_eV": {"rev-vdW-DF2": 1.38, "r²SCAN+rVV10": 1.47, "optB88-vdW": 1.33, "RPBE": 1.73}, "in_rev-vdW-DF2": {"copies_by_their_bonds": {"C to 2 Sc and 1 Si": 4}, "bonds_to_the_slab_Å": {"C–Sc": "2.24", "C–Si": "1.87"}, "to_the_nearest_other_copy_Å": "3.98", "mean_bader_charge_e": -1.62, "work_function_eV": 3.48, "largest_move_of_a_slab_atom_Å": 0.21, "the_last_copy's_wavenumbers_cm-1": "311 316 496 562 723 2926", "structure_Å": "C 4.98 6.60 1.05; H 5.41 6.21 1.99; C 0.02 1.22 1.05; H 0.46 0.82 1.99; C 2.05 9.30 1.05; H 2.49 8.90 1.99; C 7.90 3.91 1.05; H 8.34 3.51 1.99"}}, {"copies": 6, "per_nm²": 5.2, "each_further_copy_eV": {"rev-vdW-DF2": 1.29, "r²SCAN+rVV10": 1.38, "optB88-vdW": 1.24, "RPBE": 1.69, "range": "0.45 eV, 32% of their mean size (0.14 eV without RPBE)", "signs": "agree"}, "mean_of_all_copies_eV": {"rev-vdW-DF2": 1.35, "r²SCAN+rVV10": 1.44, "optB88-vdW": 1.3, "RPBE": 1.72}, "in_rev-vdW-DF2": {"copies_by_their_bonds": {"C to 2 Sc and 1 Si": 4, "C to 2 Sc and 2 Si": 2}, "bonds_to_the_slab_Å": {"C–Sc": "2.23 to 2.36", "C–Si": "1.84 to 2.01"}, "to_the_nearest_other_copy_Å": "3.30 to 3.92", "mean_bader_charge_e": -1.71, "work_function_eV": 3.54, "largest_move_of_a_slab_atom_Å": 0.42, "the_last_copy_is_bonded": "C to 2 Sc and 1 Si", "the_last_copy's_wavenumbers_cm-1": "271 302 504 611 702 2899", "structure_Å": "C 0.72 5.59 1.01; H 0.29 6.01 1.94; C 7.10 1.89 0.83; H 7.08 1.85 1.94; C 8.63 8.24 1.03; H 8.16 8.58 1.97; C 3.35 2.99 1.04; H 2.98 3.54 1.92; C 4.00 10.20 0.80; H 3.98 10.21 1.91; C 5.04 6.37 1.05; H 5.56 5.99 1.96"}}, {"copies": 8, "per_nm²": 6.9, "each_further_copy_eV": {"rev-vdW-DF2": 1.44, "r²SCAN+rVV10": 1.51, "optB88-vdW": 1.4, "RPBE": 1.95, "range": "0.55 eV, 35% of their mean size (0.11 eV without RPBE)", "signs": "agree"}, "mean_of_all_copies_eV": {"rev-vdW-DF2": 1.37, "r²SCAN+rVV10": 1.46, "optB88-vdW": 1.32, "RPBE": 1.77}, "in_rev-vdW-DF2": {"copies_by_their_bonds": {"C to 2 Sc and 1 Si": 5, "C to 2 Sc and 2 Si": 3}, "bonds_to_the_slab_Å": {"C–Sc": "2.13 to 2.38", "C–Si": "1.83 to 1.95"}, "to_the_nearest_other_copy_Å": "2.99 to 3.89", "mean_bader_charge_e": -1.74, "work_function_eV": 3.56, "largest_move_of_a_slab_atom_Å": 0.56, "the_last_copy_is_bonded": "C to 2 Sc and 1 Si", "the_last_copy's_wavenumbers_cm-1": "385 411 429 588 710 2937", "structure_Å": "C -0.38 5.22 1.07; H -0.40 5.59 2.12; C 6.81 1.30 1.07; H 6.44 1.28 2.12; C 8.50 8.61 1.04; H 7.93 8.92 1.94; C 3.28 2.93 1.04; H 2.91 3.47 1.94; C 3.74 9.93 0.73; H 3.75 9.91 1.84; C 1.56 7.56 0.73; H 1.58 7.55 1.84; C 7.20 4.56 0.31; H 7.20 4.56 1.42; C 5.08 6.51 1.11; H 5.47 6.16 2.08"}}, {"copies": 9, "per_nm²": 7.7, "each_further_copy_eV": {"rev-vdW-DF2": 1.29, "r²SCAN+rVV10": 1.37, "optB88-vdW": 1.22, "RPBE": 1.69, "range": "0.47 eV, 34% of their mean size (0.15 eV without RPBE)", "signs": "agree"}, "mean_of_all_copies_eV": {"rev-vdW-DF2": 1.36, "r²SCAN+rVV10": 1.45, "optB88-vdW": 1.31, "RPBE": 1.76}, "in_rev-vdW-DF2": {"copies_by_their_bonds": {"C to 2 Sc and 2 Si": 4, "C to 2 Sc and 1 Si": 3, "C to 3 Sc and 1 Si": 2}, "bonds_to_the_slab_Å": {"C–Sc": "2.14 to 2.78", "C–Si": "1.82 to 2.02"}, "to_the_nearest_other_copy_Å": "3.00 to 3.60", "mean_bader_charge_e": -1.77, "work_function_eV": 3.51, "largest_move_of_a_slab_atom_Å": 0.59, "the_last_copy_is_bonded": "C to 2 Sc and 2 Si", "the_last_copy's_wavenumbers_cm-1": "433 510 538 551 854 2882", "structure_Å": "C 1.43 7.49 0.76; H 1.51 7.47 1.87; C 5.00 6.52 1.09; H 5.42 6.21 2.07; C 0.77 0.57 1.01; H 0.18 0.92 1.88; C 3.25 3.02 1.03; H 3.00 3.65 1.91; C 8.36 8.59 1.07; H 7.90 9.09 1.94; C 7.18 4.60 0.32; H 7.08 4.64 1.43; C 10.12 4.97 0.82; H 10.09 5.04 1.93; C 6.72 1.16 1.10; H 6.36 0.97 2.13; C 3.60 9.91 0.76; H 3.64 9.83 1.87"}}, {"copies": 10, "per_nm²": 8.6, "each_further_copy_eV": {"rev-vdW-DF2": 1.82, "r²SCAN+rVV10": 1.82, "optB88-vdW": 1.75, "RPBE": 2.33, "range": "0.58 eV, 30% of their mean size (0.07 eV without RPBE)", "signs": "agree"}, "mean_of_all_copies_eV": {"rev-vdW-DF2": 1.41, "r²SCAN+rVV10": 1.49, "optB88-vdW": 1.36, "RPBE": 1.82}, "in_rev-vdW-DF2": {"copies_by_their_bonds": {"C to 2 Sc and 1 Si": 4, "C to 2 Sc and 2 Si": 4, "C to 3 Sc and 1 Si": 2}, "bonds_to_the_slab_Å": {"C–Sc": "2.13 to 2.76", "C–Si": "1.82 to 1.95"}, "to_the_nearest_other_copy_Å": "2.97 to 3.57", "mean_bader_charge_e": -1.77, "work_function_eV": 3.5, "largest_move_of_a_slab_atom_Å": 0.59, "the_last_copy_is_bonded": "C to 2 Sc and 2 Si", "the_last_copy's_wavenumbers_cm-1": "415 477 537 631 868 2835", "structure_Å": "C -0.34 5.40 1.14; H -0.15 5.80 2.16; C 6.63 1.24 1.13; H 6.26 1.02 2.16; C 8.33 8.62 1.03; H 7.73 8.88 1.92; C 3.25 3.09 1.03; H 2.94 3.67 1.92; C 1.04 0.28 1.08; H 0.67 0.62 2.06; C 3.67 9.91 0.71; H 3.68 9.82 1.82; C 1.57 7.64 0.71; H 1.67 7.63 1.82; C 7.25 4.51 0.42; H 7.26 4.51 1.54; C 5.09 6.50 1.08; H 5.44 6.16 2.08; C 9.73 2.23 0.34; H 9.74 2.24 1.45"}}], "denser_layers": "With 11 copies PET-MAD's relaxations left no such layer: two copies came within bonding distance (32 starts). DFT didn't try that count. So the last row is where the search ended, and a real layer may saturate before or after it.", "whether_the_methods_agree_on_further_copies": {"margin_eV": 0.05, "on_each_member's_sign": {"agree": 6, "disagree": 0}, "on_each_pair's_order": {"agree": 10, "disagree": 0, "too_close_to_tell": 5}}, "run_times": ["a search for a fragment's layers with the learned potential PET-MAD (88 atoms): 1,788 s on 16 vCPUs (AMD EPYC).", "anneals by molecular dynamics, and relaxations with a learned potential, and not DFT, 6 runs (66 to 84 atoms): 24 to 101 s each on one shared H100.", "relaxations with a learned potential, and not DFT, 6 runs (66 to 84 atoms): 1 s each on one shared H100.", "rev-vdW-DF2 relaxation of a slab in our DFT code, 26 runs (64 to 84 atoms): 37 to 267 s each on 16 vCPUs (AMD EPYC, Intel Xeon).", "rev-vdW-DF2 single point on a slab in our DFT code, with a search for lower electronic states, 8 runs (64 to 84 atoms): 38 to 578 s each on 16 vCPUs (AMD EPYC, Intel Xeon).", "r²SCAN+rVV10 single point on a slab in our DFT code, with a search for lower electronic states, 7 runs (64 to 84 atoms): 75 to 516 s each on 16 vCPUs (AMD EPYC, Intel Xeon).", "optB88-vdW single point on a slab in our DFT code, with a search for lower electronic states, 7 runs (64 to 84 atoms): 36 to 138 s each on 16 vCPUs (AMD EPYC, Intel Xeon).", "RPBE single point on a slab in our DFT code, with a search for lower electronic states, 7 runs (64 to 84 atoms): 30 to 60 s each on 16 vCPUs (AMD EPYC, Intel Xeon).", "rev-vdW-DF2 force constants of an adsorbate by finite differences in our DFT code, 6 runs (66 to 84 atoms): 138 to 482 s each on 16 vCPUs (AMD EPYC, Intel Xeon)."]}